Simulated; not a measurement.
{"formula": "La2Si2O7", "space_group": "P2_1/c", "property": "quasiparticle band gap", "method": {"name": "G₀W₀ from r²SCAN with the DFT code's correction for the incomplete basis and the self-energy's off-diagonal terms, without phonons or spin–orbit coupling, but for the values that name the coupling", "program": "The DFT code, with the basis correction and the off-diagonal terms from", "known_error": "In our tests on 3 compounds of La or Th, G₀W₀ from r²SCAN with the basis correction and the off-diagonal terms missed 3 measured band gaps by 0.4 eV on average (by 7% in the median) and by 0.6 at worst, and was always too wide. Spin–orbit coupling was included in those tests."}, "notes": ["For the gap with spin–orbit coupling, each band edge is moved as the coupling moves it in r²SCAN.", "Excitons absorb light below this gap: by some tens of meV in a covalent semiconductor, by up to several tenths of an eV in an oxide, and by 1 to 4 eV where molecular ions or separate groups, such as NO₂⁻ or VO₄³⁻, hold them.", "Coordinates of k are in the reciprocal axes of the conventional cell.", "The remaining notes are on the crystal's structure and ground state.", "A crystal with this formula and space group has been made, but this one began from another, predicted structure, and needn't have the same arrangement of atoms."], "caution": "The crystal's structure or ground state is in some doubt; see the notes after the results.", "values": {"band_gap_eV": 7.17, "gap_type": "indirect", "valence_top_at": "zone-boundary point k = (0.5, 0, 0)", "conduction_bottom_at": "Γ", "least_direct_gap_eV": 7.3, "least_direct_gap_at": "Γ", "numerical_error_eV": 0.26, "quasiparticle_weight_at_valence_top": 0.78, "quasiparticle_weight_at_conduction_bottom": 0.84, "gap_between_the_same_states_in_r²SCAN_eV": 5.15, "gap_between_the_same_states_with_bare_exchange_eV": 15.8, "band_gap_with_spin_orbit_eV": 7.18, "least_direct_gap_with_spin_orbit_eV": 7.3}, "structure": {"cell": {"a": 4.713, "b": 11.574, "c": 5.885, "beta": 95.57}, "sites": [["La", "4e", 0.3769, 0.1478, 0.5942], ["Si", "4e", 0.1382, 0.6086, 0.3656], ["O", "2a", 0, 0, 0], ["O", "4e", 0.1194, 0.1938, 0.2323], ["O", "4e", 0.2839, 0.5556, 0.1463], ["O", "4e", 0.3681, 0.6773, 0.5384]], "relaxed_in": "r²SCAN", "starting_structure": "a calculated one from the Open Quantum Materials Database"}, "ground_state": {"method": "r²SCAN", "program": "dft", "energy_above_hull_meV_per_atom": 57, "band_gap_eV": 5.15, "magnetic_order": "none"}, "notes_on_the_results": {"notes": ["On 24 k-points, with the screening and the empty bands cut off at 100 eV, G₀W₀'s gap is an unconverged 7.18 eV between the two states that form the edges with the basis correction, but before the bands mix. Extrapolating the mesh, from 8 and 24 points, changes that by 0.00 eV. The DFT code's own correction for the incomplete basis, taken from two further runs on that finer mesh, one without it and one with it and with the program's own choice of bands and screening cutoff, changes it by +0.35 eV. The self-energy's off-diagonal terms, which let the bands mix, are from one more run on that mesh, with more bands, and change the gap by −0.36 eV. The numerical error is about ±0.26 eV, mostly from the basis. The basis's share of that error isn't measured for this crystal, but is taken as 40% of the correction, and at least 0.25 eV. That of the mixing is taken as 1% of the gap.", "r²SCAN can mix the empty f levels of La with the d levels, which the off-diagonal terms can undo.", "The weights Z, the gaps between the same states and any remark on the bands' order are for the states before they mix.", "The compact f levels of La converge very slowly with the basis in GW, so where they form a band edge, the gap rests on the DFT code's correction for that basis, and may be off by a few tenths of an eV.", "Spin–orbit coupling changes r²SCAN's gap by under 0.02 eV.", "The quasiparticle equation is linearised, but for the off-diagonal terms' effect, which is the difference between its roots with and without them. The weights Z are from the runs without the basis correction.", "The DFT code gives the quasiparticle levels and their correction for the basis, and our own scripts extrapolate them in k-points and interpolate them onto a denser mesh of k-points.", "The remaining notes are on the crystal's structure and ground state.", "The crystal lies 57 meV per atom above another structure of this formula, in space group P4_1."]}, "run_times": {"this_property": ["G₀W₀@r²SCAN quasiparticle energies with their ground state (22 atoms, 8 k-points, 797 bands, 100 eV screening cutoff): 79 s on 4 vCPUs (AMD EPYC).", "G₀W₀@r²SCAN quasiparticle energies with their ground state (22 atoms, 24 k-points, 797 bands, 100 eV screening cutoff): 98 s on 16 vCPUs (AMD EPYC).", "r²SCAN single point with band energies (22 atoms, 30 k-points, bands at 10 k-points): 15 s on 4 vCPUs (AMD EPYC).", "G₀W₀@r²SCAN quasiparticle energies without the basis correction, with their ground state (22 atoms, 24 k-points, 797 bands, 100 eV screening cutoff): 2.8 min on 4 vCPUs (Intel Xeon).", "G₀W₀@r²SCAN quasiparticle energies with the basis correction, with their ground state (22 atoms, 24 k-points, 565 bands, 100 eV screening cutoff): 2.9 min on 4 vCPUs (Intel Xeon).", "G₀W₀@r²SCAN quasiparticle energies with the basis correction and off-diagonal terms, with their ground state (22 atoms, 24 k-points, 684 bands, 100 eV screening cutoff): 46 min on 4 vCPUs (Intel Xeon).", "r²SCAN+SOC single point with band energies (22 atoms, 30 k-points, with a search for the band edges over many further k-points): 26 s on 16 vCPUs (AMD EPYC).", "Together these used 4.1 vCPU-hours."]}}